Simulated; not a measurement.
{"property": "binding of a point defect to a dislocation", "host": "GaAs", "host_structure": "zinc-blende", "dislocation": "perfect 60° dislocation", "burgers_vector": "1/2⟨110⟩, 4.01 Å long", "line": "⟨110⟩", "glide_plane": "{111}", "core": "Ga core", "form": "glide set, with a 5/7 ring and a single period (rings as seen along the line)", "defect": "B in place of Ga", "series": ["Substitutes for Ga, and its vacancy, at the perfect 60° dislocation (Ga core) in GaAs, by defect", "B in place of Ga at the dislocations of GaAs, by dislocation"], "definition": "The defect's energy in the perfect crystal less that at its best place found at the core, each over the same cell without it, so that a positive value means attraction. The defect is defined by the atoms added and removed, and may take any shape. The main value has the Fermi level at the middle of each method's own gap, and on each side the charge that HSE06 makes stable there, among those found. The cores' own bands keep their filling.", "cell": "A periodic cell of 576 atoms, 16.0 Å long along the line, has two straight dislocations of opposite sign. Each lies 20 Å from the nearest other, and the cell was strained to cancel its mean stress, except along the line. They were begun undissociated, and the cell is too small for widely split partials. The two cores are chemically unlike, and can carry opposite charges, which shifts each one's electrostatic potential. One dislocation takes the defect.", "method": "Plane-wave PAW DFT in our DFT code, at 0 K, with no vibrations or spin–orbit coupling. Every run has a cutoff of 330 eV (the middle of its fade, and below the program's default for many elements), with our DFT code's larger frozen core for As, and Gaussian smearing of 0.01 eV. r²SCAN relaxed the structures, at its own lattice. The values in HSE06 and a dielectric-dependent r²SCAN hybrid (8.6% exact exchange, which is 1/ε∞ in r²SCAN) are single points on those. Each supercell's energy follows our DFT code's search for lower electronic states, magnetic ones included. The reference is a perfect supercell of 576 atoms with the same length along the line. Forces are under 0.02 eV/Å, at the k-point (¼, ¼, ¼). Charged cells have Kumagai and Oba's correction, with r²SCAN's static permittivity (a mean of 13.7), and the two cells are aligned by the potential at the atoms farthest from the cores. A charge counts only where our own test finds its carriers bound to the defect, and not spread through the cell or along a core. A carrier that only a hybrid's own relaxation would trap is missed.", "search": "At the core the learned potential PET-MAD made 56 relaxations, from unlike sites and from random leaps. At each charge of the main search another learned potential relaxed 36 starts. DFT relaxed 24 structures: the lowest of those and some sites picked for their strain or bonding, and at other charges its own lowest and some with a bond opened. The perfect crystal was searched likewise, with 3 in DFT.", "known_errors": "This kind of calculation missed its small check against measurements. In Si, r²SCAN binds neutral O 44% and neutral B 90% more strongly than measured, and neutral Au 53% more weakly, though measurements average over sites. A weaker check of sites, mostly against images of nitride alloys, passed with 9 of 10: in eight cases in GaN, AlN and diamond (four from one experiment) r²SCAN puts the solute on the observed side of the core, as its size alone would, and in GaN it picks the dislocation that gathers more Al, but not the one that gathers more Mg. Binding energies in other hosts, and the charge levels, are unchecked. In 15 repeats, a cell with 1.8 times the atoms changed r²SCAN's binding by 0.025 eV (3%) on average, and by up to 0.08 eV (20%) for a charged dopant in GaAs. In 5, a longer line changed it by 0.016 eV (1%) on average. In 29 random cases, two searches from different seeds, one twice as wide and neither with exchanges of atoms, gave main values within 0.05 eV in 25. For a vacancy and an interstitial in SiC they differed by 0.6 and 0.7 eV (19 and 66%). In 6 cases the energy at some charge differed by over 0.1 eV, so the other charges and the levels are less sure. On 67 bindings in 14 semiconductors, r²SCAN in VASP differed by 0.024 eV (2%) on average, and at most by 0.18 eV (43%), for Cu in InP. That leaves out five in which VASP ended in another spin state, and those in which it gave no value. In 58 tests of r²SCAN, PBEsol and RPBE on small cells, these settings gave forces within 0.5% of those at 600 eV with the default cores.", "charge": {"at_the_core": 0, "in_the_perfect_crystal": 0}, "binding_energy_eV": {"r²SCAN": 0.75, "HSE06": 0.78, "dielectric-dependent r²SCAN hybrid": 0.78}, "agreement": "All find attraction. They span 0.03 eV, or 4% of their mean size.", "by_charge": {"+2": {"r²SCAN at the core": "leaves holes in a band", "r²SCAN in the perfect crystal": "leaves holes in a band"}, "0": {"r²SCAN at the core": "4 As at 2.09–2.18 Å, 0.0 μB", "r²SCAN in the perfect crystal": "4 As at 2.17 Å, 0.0 μB", "binding_eV": {"r²SCAN": 0.75, "HSE06": 0.78}}, "−1": {"r²SCAN at the core": "4 As at 2.10–2.14 Å, 1.0 μB, but not stable while the clean core is neutral, so the core itself may hold these carriers", "r²SCAN in the perfect crystal": "not calculated"}, "−2": {"r²SCAN at the core": "4 As at 2.10–2.14 Å, 0.0 μB, but not stable while the clean core is neutral, so the core itself may hold these carriers", "r²SCAN in the perfect crystal": "leaves electrons in a band"}}, "charge_levels": {"about": "Transitions between the charges that count, in eV above the perfect crystal's valence edge, so with no shallow, hydrogen-like ones. HSE06 has only the charges that r²SCAN makes stable in or near its gap, at the core or in the crystal. The core's are given only within the window in which the clean core stays neutral, as judged by the clean array's bands and by opening or forming a bond to trap two carriers, with like trials of one.", "r²SCAN": {"crystal's_gap": 0.96, "in_the_perfect_crystal": "none found", "window": [0.16, 0.72], "at_the_core": "none found", "binding_eV_with_the_Fermi_level_at_the_window's_ends": [0.75, 0.75]}, "HSE06": {"crystal's_gap": 1.36, "in_the_perfect_crystal": "none found", "window": [0.17, 1.08], "at_the_core": "none found", "binding_eV_with_the_Fermi_level_at_the_window's_ends": [0.78, 0.78]}}, "by_place": {"about": "r²SCAN's binding at each unlike place that it relaxed, with the charge 0 there and in the perfect crystal.", "columns": ["x from the core's middle (Å)", "y", "the clean site's volume (% over the crystal's)", "nearest atoms", "binding (eV)"], "rows": [[1.7, 4.0, -6.6, "4 As at 2.09–2.18 Å", 0.75], [-1.7, 4.0, -6.4, "4 As at 2.10–2.15 Å", 0.58], [2.2, 0.9, -1.6, "3 As + 1 Ga at 2.12–2.19 Å", 0.48], [-0.2, 1.1, 16.6, "2 As + 1 Ga at 2.02–2.14 Å", 0.36], [-9.5, -9.4, 0.2, "4 As at 2.16–2.18 Å", -0.01, "between the dislocations"]]}, "structures_in_r²SCAN": {"about": "Of the main states. Atoms are given in Å from the guest, with z along the line, and at the core y normal to {111}. The crystal's nearest neighbours are 2.45 Å apart. A Löwdin charge depends on its basis, and suits only a comparison of the two places.", "clean_core": {"period_ang": 4.01, "in_8.02_ang_of_line": {"rings_of_3_4_5_or_7_atoms": {"5": 2, "7": 6}, "atoms_without_their_four_usual_neighbours": {"Ga bonded to 2 As and 1 Ga": 2, "Ga bonded to 3 As and 1 Ga": 2}}, "shortest_and_longest_bonds_ang": {"Ga–As": [2.38, 2.65], "Ga–Ga": [2.42, 2.42]}, "least_and_greatest_bond_angle_deg": [93, 143]}, "at_the_core": {"ang_from_the_core's_middle": 4.4, "side": "the extra half-plane's (compressed)", "clean_site's_Voronoi_volume_percent_over_the_crystal's": -6.6, "clean_site's_neighbours": {"As": 4}, "electron's_potential_energy_at_the_clean_site_over_the_far_atoms'_eV": 0.24, "nearest_atoms": "4 As at 2.09–2.18 Å", "ang_off_its_site": 0.05, "host_atoms_that_moved_over_0.3_bonds": 0, "Lowdin_charge_e": -0.42, "moment_added_to_the_cell_muB": 0.0, "atoms": ["B 0.00 0.00 0.00", "As -1.96 -0.74 0.07", "As 0.03 2.10 0.01", "As 0.96 -0.77 1.71", "As 0.93 -0.76 -1.82", "Ga -1.80 -3.00 0.96", "Ga 0.48 -3.18 1.71", "Ga 3.30 -0.16 1.78", "Ga -3.27 -0.05 -1.87", "Ga 2.29 3.00 -0.08", "Ga -1.08 3.07 -1.92", "Ga -1.08 3.07 2.00", "Ga 0.44 -3.15 -2.18", "Ga -3.27 -0.06 2.08", "Ga 0.04 0.00 3.89", "Ga 3.27 -0.17 -2.12", "Ga 0.03 0.01 -3.95"]}, "in_the_perfect_crystal": {"nearest_atoms": "4 As at 2.17 Å", "ang_off_its_site": 0.0, "host_atoms_that_moved_over_0.3_bonds": 0, "Lowdin_charge_e": -0.37, "moment_added_to_the_cell_muB": 0.0, "relaxation_volume_from_the_cell's_pressure_ang3": -21.4, "atoms": ["B 0.00 0.00 0.00", "As 0.00 2.17 0.00", "As -2.04 -0.72 0.00", "As 1.02 -0.72 1.78", "As 1.02 -0.72 -1.78", "Ga -1.13 3.19 1.97", "Ga -1.13 3.19 -1.97", "Ga -3.39 0.00 1.97", "Ga -3.39 0.00 -1.97", "Ga 2.27 3.19 0.00", "Ga -2.25 -3.21 0.00", "Ga 1.13 -3.21 1.95", "Ga 1.13 -3.21 -1.95", "Ga 3.40 0.01 1.95", "Ga 3.40 0.01 -1.95", "Ga -0.01 0.00 3.93", "Ga -0.01 0.00 -3.93"]}}, "run_times": ["r²SCAN relaxation of the host alone in the dipole's cell, with a search for lower electronic states, in our DFT code (576 atoms): 45 s on one H200.", "a search of a defect's sites and shapes, with the learned potential PET-MAD, 2 runs (576 atoms): 163 to 195 s each on 16 vCPUs (AMD EPYC, Intel Xeon).", "r²SCAN relaxation of the defect in the dipole's cell, with a search for lower electronic states, in our DFT code, 24 runs (576 atoms): 48 to 172 s each on one H100.", "relaxations with a learned potential, and not DFT, 7 runs (576 atoms): 3 to 11 s each on one shared H100.", "r²SCAN relaxation of the host after the guest has left, in the dipole's cell, with a search for lower electronic states, in our DFT code, 2 runs (576 atoms): 54 to 61 s each on one H100.", "HSE06 single point of the defect in the dipole's cell, with a search for lower electronic states, in our DFT code, 2 runs (576 atoms): 99 to 104 s each on one H100.", "HSE06 single point of the host alone in the dipole's cell, with a search for lower electronic states, in our DFT code (576 atoms): 92 s on one H200.", "r²SCAN relaxation of carriers that the clean core traps, in the dipole's cell, with a search for lower electronic states, in our DFT code, 5 runs (576 atoms): 67 to 129 s each on one H100.", "r²SCAN relaxation of carriers that the clean core traps, in the dipole's cell, with a search for lower electronic states, in our DFT code (576 atoms): 73 s on one H200.", "dielectric-dependent r²SCAN hybrid single point of the defect in the dipole's cell, with a search for lower electronic states, in our DFT code (576 atoms): 128 s on one H100.", "dielectric-dependent r²SCAN hybrid single point of the host alone in the dipole's cell, with a search for lower electronic states, in our DFT code (576 atoms): 111 s on one H200.", "r²SCAN relaxation of the host alone in the perfect supercell, with a search for lower electronic states, in our DFT code (576 atoms): 41 s on one H100.", "r²SCAN relaxation of the defect in the perfect supercell, with a search for lower electronic states, in our DFT code, 3 runs (576 atoms): 44 to 61 s each on one H100.", "HSE06 single point of the defect in the perfect supercell, with a search for lower electronic states, in our DFT code (576 atoms): 99 s on one H100.", "HSE06 single point of the host alone in the perfect supercell, with a search for lower electronic states, in our DFT code (576 atoms): 87 s on one H200.", "dielectric-dependent r²SCAN hybrid single point of the defect in the perfect supercell, with a search for lower electronic states, in our DFT code (576 atoms): 127 s on one H100.", "dielectric-dependent r²SCAN hybrid single point of the host alone in the perfect supercell, with a search for lower electronic states, in our DFT code (576 atoms): 114 s on one H200."]}